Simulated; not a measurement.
{"formula": "Na2NbI6", "space_group": "R-3", "property": "magnetic ordering temperature, exchange couplings and magnons", "method": {"name": "r²SCAN+rVV10 fit to collinear orders' energies, with a classical Monte Carlo", "program": "The DFT code and UppASD 6.0.2", "known_error": "On insulators in our tests, it came within a quarter of the measured ordering temperature for 8 of 17, and was mostly too high."}, "notes": ["These values belong to the calculated collinear order, which may well not be the real one, and another order would have others.", "The couplings are from the energies of collinear orders, with the relaxed crystal held. 10 runs were made, in cells of up to 36 atoms. The k-meshes have 16 to 36 points. The order's distortion, which is averaged out of the structure, is left out of these runs too. It lowers the calculated order, so the model can understate that order's stability and its ordering temperature.", "The Curie–Weiss temperature is much rougher than an ordering temperature, and can have the wrong sign where couplings compete.", "With the same couplings, quantum spins S would have mean-field and Curie–Weiss temperatures (S + 1)/S times as large as these classical ones.", "The values leave out spin–orbit coupling.", "The remaining notes are on the crystal's structure and ground state.", "Without a U, the gap in r²SCAN+rVV10 of a compound with moments on an open d shell can be several times too narrow.", "r²SCAN+rVV10 can choose the wrong magnetic order, or give one to a crystal that really has none."], "caution": "Some of these results are doubtful; see the notes after them.", "structure": {"cell": {"a": 7.563, "c": 19.899}, "sites": [["Na", "6c", 0, 0, 0.3251], ["Nb", "3a", 0, 0, 0], ["I", "18f", 0.0167, 0.3085, 0.0842]], "relaxed_in": "r²SCAN+rVV10", "starting_structure": "a calculated one, made by putting other elements into a structure from the Materials Project or the Crystallography Open Database and relaxing it with the learned potential PET-OMat"}, "values": {"curie_temperature_K": null}, "ground_state": {"method": "r²SCAN+rVV10", "program": "dft", "energy_above_hull_meV_per_atom": 35, "magnetic_order": "ferromagnetic", "kind_of_order_is_decided_in_this_method": false}, "notes_on_the_results": {"notes": ["The fit is too poor for any of the figures below to be given as a value. Such a misfit comes from couplings of more than two spins, from orbitals that are filled differently in different orders, or from longer couplings than could be fitted.", "They are fitted to E = −Σ J e·e over pairs of unit vectors, so a positive J favours parallel spins. There are 2 couplings, out to 7.9 Å, which take in those of longer bonds. The fit misses the energies by 14 meV per spin, where those energies span 70 meV per spin. The spins are Nb 1.0 μB, by the orders' net moments.", "The chief couplings in meV, each with the first atom's number of such neighbours: Nb–Nb −8.9 (6 at 7.56 Å), +7.2 (6 at 7.94 Å).", "All of one atom's couplings add up to: Nb −9.75 meV.", "Cooled in UppASD, the model ends in a spiral or canted state, 21 meV per spin below this order. In that state the Nb–Nb pairs at 7.56 Å that are parallel in this order have a mean cosine of −0.39, and the Nb–Nb pairs at 7.94 Å that are parallel in this order have a mean cosine of +0.27. The gain is under twice what the fit misses its own energies by, so it doesn't show which state is really lower.", "In a classical Monte Carlo (UppASD) the cooled state orders at 46 K, against 125 K in mean field. That state isn't the collinear order that was calculated. In one direction the order has next to no stiffness, so the Monte Carlo's figure depends much on the shape of the sample that was simulated, and isn't given as a value. The Curie–Weiss temperature is −38 K for these classical spins.", "The remaining notes are on the crystal's structure and ground state.", "The magnetic order is undecided, since the lowest states are too close to rank with confidence.", "A distortion to a lower symmetry strains the crystal by up to 0.5% and shifts atoms by up to 0.02 Å, which is averaged out in the structure that is given."]}, "run_times": {"this_property": ["r²SCAN+rVV10 single point, 10 runs (spin-polarised): from 14 s (18 atoms, 32 k-points) to 2.4 min (36 atoms, 16 k-points) on 16 vCPUs (Intel Xeon), summing to 9.7 min.", "UppASD, classical Heisenberg Monte Carlo temperature scan with the model's ground state (1 spin and 6 couplings per cell, supercells of some thousands of spins): 52 s on 16 vCPUs (Intel Xeon).", "Together these used 2.8 vCPU-hours."]}}